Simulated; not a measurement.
{"material": "amorphous Zr₀.₈Tm₀.₂O₁.₉ on GaN", "family": "amorphous insulators on GaN and silicon carbide", "design": {"channel": "GaN", "host": "Zr", "guest": "Tm", "share": 0.2, "nitrogen": 0}, "what": "one periodic stack of amorphous Zr₀.₈Tm₀.₂O₁.₉ and GaN(0001), with two interfaces", "formula": "Ga120Tm8Zr32H18N120O85", "method": "Quenched from the melt with the learned potential PET-MAD, and partly relaxed in r²SCAN (our DFT code) with the channel's inner planes held. The barriers use this stack's line-up, HSE06 edges for the channel, and dielectric-dependent PBE0 edges for the vibrating glass. The channel is two mirrored halves, whose backs are capped with hydrogen and face each other across a gap.", "check_against_measurements": {"summary": "Barriers for holes were compared with 18 photoemission values from three groups, mostly of simple oxides on GaN. A change of insulator within one group's values was 0.63 eV off, against 1.03 eV for predicting no change, but among the metal oxides alone it was hardly better than predicting no change. Barriers for electrons failed the same check (1.6 eV off, no better than no change), and oxynitrides, the interface's own dipole and the other properties are unchecked.", "properties": {"barrier for holes": {"bar": "missed, with an error in a change of 0.63 eV, where 0.5 was allowed and predicting no change gives 1.03", "least_change_taken_as_resolved": "0.65 eV"}}, "failed": {"barrier for electrons": "an error in a change of 1.63 eV, against a bar of 0.50 and 1.60 for predicting no change"}}, "known_limit": "Against 12 measured cases on GaN and SiC, ten of this method's conduction edges were within about 0.8 eV, as often high as low. MgO's was about 3 eV too low, and that of an oxide of Al and Ti 1.5 eV too high. So a change in the barrier for electrons between insulators was no better than predicting none. Where our DFT code holds a lanthanide's 4f shell in the core, it uses pslibrary's PAW files with an added f projector. That projector was set by agreement with VASP, so a repeat in VASP isn't wholly independent.", "caveats": ["The learned potential treated Tm as Lu. DFT has Tm with its 4f shell in the core, so the edges leave out any 4f levels.", "By our own rule, a cell is partly crystallised if its cations' strongest Bragg peak is over half a perfect crystal's. Glassy ones have 0.15 to 0.4 of it, and some lie between.", "The hybrid's gaps of these glasses can miss those of real films by about 2 eV either way. Silica's is 9.9 eV against a measured 8.9 (Afanas'ev and Stesmans, 2000), and MgO's barriers on GaN are 2.3 eV for holes and 0.1 for electrons, against a measured 1.2 and 2.8 (Supardan and colleagues, 2019)."], "against_photoemission": "This very pair wasn't compared. In the check's ZrO₂ on GaN, the insulator's conduction edge over the channel's valence edge is 0.32 eV below one group's measured value, and the barrier for holes is 0.75 eV above one group's measured value. This design may miss by another amount.", "quench_ps": 13.8, "partly_crystallised": false, "strongest_bragg_peak_of_the_cations": 0.298, "barriers_ev": {"electrons": 1.44, "holes": 1.009}, "r2scan_gap_at_one_k_point_ev": 2.391, "largest_force_left_ev_angstrom": 0.114, "structure_from_learned_potential": {"lattice_angstrom": [[9.567, 5.524, 0.0], [-9.567, 5.524, 0.0], [0.0, 0.0, 46.914]], "sites_fractional": [["Ga", 0.0024, 0.4998, 0.5964], ["Ga", 0.1678, 0.8336, 0.597], ["Ga", 0.0034, 0.0002, 0.5973], ["Ga", 0.1653, 0.3314, 0.5957], ["Ga", 0.3322, 0.6664, 0.5988], ["Ga", 0.3347, 0.1672, 0.5978], ["Ga", 0.499, 0.4968, 0.5998], ["Ga", 0.6652, 0.828, 0.599], ["Ga", 0.5008, 0.0004, 0.5983], ["Ga", 0.6698, 0.3329, 0.5968], ["Ga", 0.8321, 0.664, 0.5985], ["Ga", 0.8362, 0.1658, 0.5981], ["N", 0.1688, 0.6675, 0.5841], ["N", 0.335, 0.0008, 0.5842], ["N", 0.1691, 0.1668, 0.5833], ["N", 0.3348, 0.5006, 0.5851], ["N", 0.4996, 0.8313, 0.585], ["N", 0.5019, 0.3338, 0.5849], ["N", 0.6634, 0.6622, 0.5847], ["N", 0.8326, 0.9963, 0.5854], ["N", 0.669, 0.1648, 0.5843], ["N", 0.8352, 0.5002, 0.5839], ["N", 0.9989, 0.8314, 0.5845], ["N", 0.9998, 0.332, 0.5831], ["Ga", 0.1674, 0.6669, 0.5425], ["Ga", 0.3339, 0.0003, 0.5427], ["Ga", 0.1672, 0.1665, 0.5422], ["Ga", 0.3344, 0.5008, 0.543], ["Ga", 0.5, 0.833, 0.5432], ["Ga", 0.5001, 0.3338, 0.543], ["Ga", 0.6659, 0.6659, 0.5431], ["Ga", 0.8329, 0.9993, 0.5432], ["Ga", 0.667, 0.1661, 0.5428], ["Ga", 0.8336, 0.5004, 0.5425], ["Ga", 0.9995, 0.8327, 0.5428], ["Ga", 0.9996, 0.333, 0.5421], ["N", 0.0, 0.5, 0.5291], ["N", 0.1667, 0.8333, 0.5291], ["N", 0.0, 0.0, 0.5291], ["N", 0.1667, 0.3333, 0.5291], ["N", 0.3333, 0.6667, 0.5291], ["N", 0.3333, 0.1667, 0.5291], ["N", 0.5, 0.5, 0.5291], ["N", 0.6667, 0.8333, 0.5291], ["N", 0.5, 0.0, 0.5291], ["N", 0.6667, 0.3333, 0.5291], ["N", 0.8333, 0.6667, 0.5291], ["N", 0.8333, 0.1667, 0.5291], ["Ga", 0.0, 0.5, 0.4873], ["Ga", 0.1667, 0.8333, 0.4873], ["Ga", 0.0, 0.0, 0.4873], ["Ga", 0.1667, 0.3333, 0.4873], ["Ga", 0.3333, 0.6667, 0.4873], ["Ga", 0.3333, 0.1667, 0.4873], ["Ga", 0.5, 0.5, 0.4873], ["Ga", 0.6667, 0.8333, 0.4873], ["Ga", 0.5, 0.0, 0.4873], ["Ga", 0.6667, 0.3333, 0.4873], ["Ga", 0.8333, 0.6667, 0.4873], ["Ga", 0.8333, 0.1667, 0.4873], ["N", 0.1667, 0.6667, 0.4737], ["N", 0.3333, 1.0, 0.4737], ["N", 0.1667, 0.1667, 0.4737], ["N", 0.3333, 0.5, 0.4737], ["N", 0.5, 0.8333, 0.4737], ["N", 0.5, 0.3333, 0.4737], ["N", 0.6667, 0.6667, 0.4737], ["N", 0.8333, 1.0, 0.4737], ["N", 0.6667, 0.1667, 0.4737], ["N", 0.8333, 0.5, 0.4737], ["N", 0.0, 0.8333, 0.4737], ["N", 1.0, 0.3333, 0.4737], ["Ga", 0.1667, 0.6667, 0.432], ["Ga", 0.3333, 1.0, 0.432], ["Ga", 0.1667, 0.1667, 0.432], ["Ga", 0.3333, 0.5, 0.432], ["Ga", 0.5, 0.8333, 0.432], ["Ga", 0.5, 0.3333, 0.432], ["Ga", 0.6667, 0.6667, 0.432], ["Ga", 0.8333, 1.0, 0.432], ["Ga", 0.6667, 0.1667, 0.432], ["Ga", 0.8333, 0.5, 0.432], ["Ga", 0.0, 0.8333, 0.432], ["Ga", 1.0, 0.3333, 0.432], ["N", 0.0, 0.5, 0.4183], ["N", 0.1667, 0.8333, 0.4183], ["N", 0.0, 0.0, 0.4183], ["N", 0.1667, 0.3333, 0.4183], ["N", 0.3333, 0.6667, 0.4183], ["N", 0.3333, 0.1667, 0.4183], ["N", 0.5, 0.5, 0.4183], ["N", 0.6667, 0.8333, 0.4183], ["N", 0.5, 0.0, 0.4183], ["N", 0.6667, 0.3333, 0.4183], ["N", 0.8333, 0.6667, 0.4183], ["N", 0.8333, 0.1667, 0.4183], ["Ga", 0.0, 0.5, 0.3766], ["Ga", 0.1667, 0.8333, 0.3766], ["Ga", 0.0, 0.0, 0.3766], ["Ga", 0.1667, 0.3333, 0.3766], ["Ga", 0.3333, 0.6667, 0.3766], ["Ga", 0.3333, 0.1667, 0.3766], ["Ga", 0.5, 0.5, 0.3766], ["Ga", 0.6667, 0.8333, 0.3766], ["Ga", 0.5, 0.0, 0.3766], ["Ga", 0.6667, 0.3333, 0.3766], ["Ga", 0.8333, 0.6667, 0.3766], ["Ga", 0.8333, 0.1667, 0.3766], ["N", 0.1667, 0.6667, 0.363], ["N", 0.3333, 1.0, 0.363], ["N", 0.1667, 0.1667, 0.363], ["N", 0.3333, 0.5, 0.363], ["N", 0.5, 0.8333, 0.363], ["N", 0.5, 0.3333, 0.363], ["N", 0.6667, 0.6667, 0.363], ["N", 0.8333, 1.0, 0.363], ["N", 0.6667, 0.1667, 0.363], ["N", 0.8333, 0.5, 0.363], ["N", 0.0, 0.8333, 0.363], ["N", 1.0, 0.3333, 0.363], ["H", 0.3333, 1.0, 0.3412], ["H", 0.1667, 0.1667, 0.3412], ["H", 0.3333, 0.5, 0.3412], ["H", 0.5, 0.8333, 0.3412], ["H", 0.6667, 0.6667, 0.3412], ["H", 0.6667, 0.1667, 0.3412], ["H", 0.8333, 0.5, 0.3412], ["H", 0.0, 0.8333, 0.3412], ["H", 1.0, 0.3333, 0.3412], ["Ga", 0.9991, 0.5001, 0.9997], ["Ga", 0.1669, 0.8351, 1.0], ["Ga", 0.9959, 0.9983, 0.0009], ["Ga", 0.1656, 0.3341, 0.0017], ["Ga", 0.3347, 0.6669, 0.9996], ["Ga", 0.325, 0.1643, 0.9958], ["Ga", 0.5021, 0.5018, 0.0013], ["Ga", 0.6628, 0.8331, 0.0022], ["Ga", 0.4984, 0.999, 0.9988], ["Ga", 0.6664, 0.3356, 0.0007], ["Ga", 0.8348, 0.6646, 0.0026], ["Ga", 0.8311, 0.1679, 0.9993], ["N", 0.1668, 0.6661, 0.0133], ["N", 0.3343, 0.0038, 0.0122], ["N", 0.1632, 0.1654, 0.0135], ["N", 0.3333, 0.5011, 0.0143], ["N", 0.4967, 0.8341, 0.014], ["N", 0.4948, 0.3291, 0.0124], ["N", 0.6687, 0.6683, 0.0147], ["N", 0.8304, 0.002, 0.0138], ["N", 0.6638, 0.166, 0.0132], ["N", 0.8338, 0.4983, 0.0147], ["N", 0.0006, 0.8338, 0.0143], ["N", 0.9974, 0.3333, 0.0137], ["Ga", 0.1668, 0.6665, 0.0549], ["Ga", 0.334, 0.0014, 0.0543], ["Ga", 0.1671, 0.1664, 0.0551], ["Ga", 0.3334, 0.5007, 0.0556], ["Ga", 0.499, 0.8336, 0.0555], ["Ga", 0.4985, 0.3317, 0.0546], ["Ga", 0.6669, 0.6667, 0.056], ["Ga", 0.8335, 0.001, 0.0554], ["Ga", 0.6663, 0.1662, 0.0549], ["Ga", 0.8337, 0.4994, 0.0559], ["Ga", 0.0007, 0.8337, 0.0557], ["Ga", 0.9994, 0.3334, 0.0553], ["N", 0.0, 0.5, 0.069], ["N", 0.1667, 0.8333, 0.069], ["N", 0.0, 0.0, 0.069], ["N", 0.1667, 0.3333, 0.069], ["N", 0.3333, 0.6667, 0.069], ["N", 0.3333, 0.1667, 0.069], ["N", 0.5, 0.5, 0.069], ["N", 0.6667, 0.8333, 0.069], ["N", 0.5, 0.0, 0.069], ["N", 0.6667, 0.3333, 0.069], ["N", 0.8333, 0.6667, 0.069], ["N", 0.8333, 0.1667, 0.069], ["Ga", 0.0, 0.5, 0.1107], ["Ga", 0.1667, 0.8333, 0.1107], ["Ga", 0.0, 0.0, 0.1107], ["Ga", 0.1667, 0.3333, 0.1107], ["Ga", 0.3333, 0.6667, 0.1107], ["Ga", 0.3333, 0.1667, 0.1107], ["Ga", 0.5, 0.5, 0.1107], ["Ga", 0.6667, 0.8333, 0.1107], ["Ga", 0.5, 0.0, 0.1107], ["Ga", 0.6667, 0.3333, 0.1107], ["Ga", 0.8333, 0.6667, 0.1107], ["Ga", 0.8333, 0.1667, 0.1107], ["N", 0.1667, 0.6667, 0.1244], ["N", 0.3333, 1.0, 0.1244], ["N", 0.1667, 0.1667, 0.1244], ["N", 0.3333, 0.5, 0.1244], ["N", 0.5, 0.8333, 0.1244], ["N", 0.5, 0.3333, 0.1244], ["N", 0.6667, 0.6667, 0.1244], ["N", 0.8333, 1.0, 0.1244], ["N", 0.6667, 0.1667, 0.1244], ["N", 0.8333, 0.5, 0.1244], ["N", 0.0, 0.8333, 0.1244], ["N", 1.0, 0.3333, 0.1244], ["Ga", 0.1667, 0.6667, 0.1661], ["Ga", 0.3333, 1.0, 0.1661], ["Ga", 0.1667, 0.1667, 0.1661], ["Ga", 0.3333, 0.5, 0.1661], ["Ga", 0.5, 0.8333, 0.1661], ["Ga", 0.5, 0.3333, 0.1661], ["Ga", 0.6667, 0.6667, 0.1661], ["Ga", 0.8333, 1.0, 0.1661], ["Ga", 0.6667, 0.1667, 0.1661], ["Ga", 0.8333, 0.5, 0.1661], ["Ga", 0.0, 0.8333, 0.1661], ["Ga", 1.0, 0.3333, 0.1661], ["N", 0.0, 0.5, 0.1797], ["N", 0.1667, 0.8333, 0.1797], ["N", 0.0, 0.0, 0.1797], ["N", 0.1667, 0.3333, 0.1797], ["N", 0.3333, 0.6667, 0.1797], ["N", 0.3333, 0.1667, 0.1797], ["N", 0.5, 0.5, 0.1797], ["N", 0.6667, 0.8333, 0.1797], ["N", 0.5, 0.0, 0.1797], ["N", 0.6667, 0.3333, 0.1797], ["N", 0.8333, 0.6667, 0.1797], ["N", 0.8333, 0.1667, 0.1797], ["Ga", 0.0, 0.5, 0.2214], ["Ga", 0.1667, 0.8333, 0.2214], ["Ga", 0.0, 0.0, 0.2214], ["Ga", 0.1667, 0.3333, 0.2214], ["Ga", 0.3333, 0.6667, 0.2214], ["Ga", 0.3333, 0.1667, 0.2214], ["Ga", 0.5, 0.5, 0.2214], ["Ga", 0.6667, 0.8333, 0.2214], ["Ga", 0.5, 0.0, 0.2214], ["Ga", 0.6667, 0.3333, 0.2214], ["Ga", 0.8333, 0.6667, 0.2214], ["Ga", 0.8333, 0.1667, 0.2214], ["N", 0.1667, 0.6667, 0.2351], ["N", 0.3333, 1.0, 0.2351], ["N", 0.1667, 0.1667, 0.2351], ["N", 0.3333, 0.5, 0.2351], ["N", 0.5, 0.8333, 0.2351], ["N", 0.5, 0.3333, 0.2351], ["N", 0.6667, 0.6667, 0.2351], ["N", 0.8333, 1.0, 0.2351], ["N", 0.6667, 0.1667, 0.2351], ["N", 0.8333, 0.5, 0.2351], ["N", 0.0, 0.8333, 0.2351], ["N", 1.0, 0.3333, 0.2351], ["H", 0.3333, 1.0, 0.2568], ["H", 0.1667, 0.1667, 0.2568], ["H", 0.3333, 0.5, 0.2568], ["H", 0.5, 0.8333, 0.2568], ["H", 0.6667, 0.6667, 0.2568], ["H", 0.6667, 0.1667, 0.2568], ["H", 0.8333, 0.5, 0.2568], ["H", 0.0, 0.8333, 0.2568], ["H", 1.0, 0.3333, 0.2568], ["O", 0.9078, 0.3896, 0.8275], ["Zr", 0.0712, 0.3621, 0.7229], ["O", 0.8028, 0.7736, 0.6941], ["O", 0.8525, 0.3458, 0.9143], ["O", 0.725, 0.6076, 0.9111], ["Zr", 0.17, 0.6865, 0.9369], ["O", 0.9685, 0.8669, 0.9138], ["Zr", 0.3017, 0.6357, 0.8781], ["O", 0.0347, 0.202, 0.747], ["O", 0.9667, 0.9683, 0.9621], ["Zr", 0.8457, 0.3455, 0.6592], ["O", 0.3907, 0.3771, 0.9069], ["O", 0.6897, 0.3497, 0.9613], ["O", 0.6438, 0.8015, 0.6386], ["Zr", 0.6897, 0.6459, 0.767], ["Zr", 0.9772, 0.8611, 0.7149], ["Zr", 0.5653, 0.9027, 0.7718], ["O", 0.1671, 0.3513, 0.9622], ["O", 0.2017, 0.5443, 0.6923], ["Zr", 0.794, 0.477, 0.7184], ["O", 0.5016, 0.5157, 0.9628], ["O", 0.2139, 0.4422, 0.8085], ["O", 0.8899, 0.3675, 0.7346], ["Zr", 0.5326, 0.8457, 0.9306], ["O", 0.7493, 0.0532, 0.757], ["O", 0.3396, 0.165, 0.6374], ["Tm", 0.425, 0.196, 0.8774], ["Zr", 0.3273, 0.9509, 0.7208], ["Zr", 0.8073, 0.8008, 0.9415], ["O", 0.8871, 0.2051, 0.8684], ["Zr", 0.5224, 0.8605, 0.6623], ["O", 0.1681, 0.8382, 0.6365], ["O", 0.3701, 0.8119, 0.7499], ["O", 0.3412, 0.7924, 0.9097], ["Tm", 0.1341, 0.6693, 0.6666], ["O", 0.1903, 0.2347, 0.8415], ["O", 0.6515, 0.4455, 0.7542], ["O", 0.8317, 0.6757, 0.7948], ["O", 0.3186, 0.6571, 0.6395], ["O", 0.6791, 0.3244, 0.6362], ["O", 0.6436, 0.0341, 0.9079], ["O", 0.2348, 0.5222, 0.7461], ["O", 0.9304, 0.5248, 0.6853], ["O", 0.637, 0.4816, 0.6903], ["O", 0.8047, 0.653, 0.6367], ["O", 0.6896, 0.2787, 0.6912], ["Zr", 0.6588, 0.1825, 0.9357], ["Zr", 0.0339, 0.3103, 0.8349], ["Tm", 0.5413, 0.235, 0.7746], ["O", 0.524, 0.0017, 0.9587], ["O", 0.6454, 0.9686, 0.6925], ["O", 0.3925, 0.268, 0.7925], ["Zr", 0.1225, 0.0216, 0.8437], ["O", 0.5295, 0.0471, 0.7959], ["Tm", 0.7266, 0.1438, 0.7182], ["O", 0.4809, 0.6476, 0.6848], ["O", 0.0593, 0.0365, 0.6892], ["O", 0.5147, 0.1015, 0.7385], ["O", 0.0455, 0.8055, 0.85], ["O", 0.0058, 0.4987, 0.6356], ["O", 0.507, 0.9922, 0.6371], ["O", 0.3568, 0.8155, 0.6934], ["Zr", 0.5445, 0.5344, 0.8837], ["Zr", 0.0271, 0.1743, 0.6631], ["O", 0.1108, 0.6915, 0.7955], ["O", 0.1749, 0.8298, 0.9613], ["Zr", 0.7823, 0.0018, 0.8775], ["O", 0.1273, 0.8366, 0.6918], ["O", 0.9247, 0.9531, 0.8628], ["O", 0.48, 0.4799, 0.641], ["O", 0.7031, 0.6946, 0.8579], ["Tm", 0.5194, 0.2837, 0.6675], ["O", 0.8906, 0.8709, 0.7534], ["Zr", 0.126, 0.0638, 0.9278], ["O", 0.715, 0.8558, 0.9098], ["Zr", 0.3084, 0.4854, 0.6621], ["O", 0.6152, 0.9081, 0.851], ["O", 0.7127, 0.8581, 0.7932], ["O", 0.0028, 0.6491, 0.9125], ["Zr", 0.3664, 0.3848, 0.8195], ["O", 0.0034, 0.507, 0.9594], ["O", 0.3169, 0.0404, 0.84], ["Tm", 0.2553, 0.625, 0.7861], ["O", 0.1216, 0.4951, 0.8616], ["O", 0.4482, 0.7782, 0.8059], ["O", 0.5735, 0.1422, 0.8564], ["O", 0.5387, 0.5702, 0.7993], ["O", 0.8688, 0.1876, 0.6374], ["Zr", 0.4518, 0.9645, 0.8353], ["O", 0.8311, 0.6505, 0.9629], ["Zr", 0.8906, 0.7398, 0.878], ["Zr", 0.6738, 0.6495, 0.6647], ["O", 0.2774, 0.1474, 0.9576], ["O", 0.211, 0.07, 0.8895], ["O", 0.6068, 0.2854, 0.9056], ["O", 0.3582, 0.0933, 0.6897], ["O", 0.9233, 0.2448, 0.6897], ["O", 0.2916, 0.768, 0.8505], ["O", 0.8495, 0.5423, 0.866], ["O", 0.4638, 0.6432, 0.9084], ["Zr", 0.9188, 0.0489, 0.7757], ["O", 0.0382, 0.0284, 0.6362], ["O", 0.6554, 0.8282, 0.9627], ["O", 0.9298, 0.1414, 0.8112], ["O", 0.1932, 0.3158, 0.6888], ["O", 0.347, 0.6738, 0.9595], ["O", 0.5513, 0.7208, 0.7473], ["Zr", 0.0073, 0.3201, 0.9334], ["O", 0.4944, 0.3829, 0.8531], ["O", 0.0275, 0.168, 0.9165], ["O", 0.9085, 0.6646, 0.7376], ["O", 0.1807, 0.5029, 0.9164], ["O", 0.1635, 0.918, 0.7455], ["O", 0.055, 0.9736, 0.8008], ["Tm", 0.7733, 0.3197, 0.8675], ["Zr", 0.3478, 0.4779, 0.9382], ["Zr", 0.384, 0.6751, 0.7207], ["O", 0.4284, 0.5847, 0.8531], ["Zr", 0.6023, 0.7408, 0.827], ["O", 0.8339, 0.1926, 0.9596], ["Zr", 0.1889, 0.0003, 0.6608], ["Zr", 0.8212, 0.5088, 0.9316], ["O", 0.1637, 0.3316, 0.6354], ["Zr", 0.0235, 0.8018, 0.779], ["Tm", 0.0379, 0.6109, 0.8396]]}, "structure_after_r2scan": {"lattice_angstrom": [[9.567, 5.524, 0.0], [-9.567, 5.524, 0.0], [0.0, 0.0, 46.914]], "sites_fractional": [["Ga", 0.0023, 0.4997, 0.5965], ["Ga", 0.1678, 0.8337, 0.5971], ["Ga", 0.0035, 0.0003, 0.5974], ["Ga", 0.1653, 0.3314, 0.5957], ["Ga", 0.3322, 0.6663, 0.599], ["Ga", 0.3346, 0.1668, 0.5979], ["Ga", 0.4989, 0.4964, 0.6], ["Ga", 0.6648, 0.8278, 0.599], ["Ga", 0.5011, 0.0003, 0.5984], ["Ga", 0.6699, 0.3328, 0.5969], ["Ga", 0.8321, 0.6643, 0.5987], ["Ga", 0.8363, 0.166, 0.5982], ["N", 0.1688, 0.6675, 0.5842], ["N", 0.3352, 0.0007, 0.5842], ["N", 0.1694, 0.1671, 0.5834], ["N", 0.3351, 0.5006, 0.5852], ["N", 0.4996, 0.8312, 0.585], ["N", 0.502, 0.3336, 0.585], ["N", 0.6634, 0.6621, 0.5848], ["N", 0.8327, 0.9963, 0.5855], ["N", 0.6692, 0.1649, 0.5844], ["N", 0.8352, 0.5004, 0.5839], ["N", 0.9991, 0.8316, 0.5845], ["N", 0.0, 0.3322, 0.5831], ["Ga", 0.1674, 0.667, 0.5426], ["Ga", 0.334, 0.0003, 0.5428], ["Ga", 0.1673, 0.1666, 0.5423], ["Ga", 0.3345, 0.5009, 0.5432], ["Ga", 0.5, 0.833, 0.5433], ["Ga", 0.5002, 0.3339, 0.5431], ["Ga", 0.6659, 0.6659, 0.5433], ["Ga", 0.8328, 0.9993, 0.5433], ["Ga", 0.667, 0.1661, 0.5429], ["Ga", 0.8336, 0.5005, 0.5426], ["Ga", 0.9995, 0.8327, 0.5429], ["Ga", 0.9996, 0.333, 0.5422], ["N", 0.0, 0.5, 0.5291], ["N", 0.1667, 0.8333, 0.5291], ["N", 0.0, 0.0, 0.5291], ["N", 0.1667, 0.3333, 0.5291], ["N", 0.3333, 0.6667, 0.5291], ["N", 0.3333, 0.1667, 0.5291], ["N", 0.5, 0.5, 0.5291], ["N", 0.6667, 0.8333, 0.5291], ["N", 0.5, 0.0, 0.5291], ["N", 0.6667, 0.3333, 0.5291], ["N", 0.8333, 0.6667, 0.5291], ["N", 0.8333, 0.1667, 0.5291], ["Ga", 0.0, 0.5, 0.4873], ["Ga", 0.1667, 0.8333, 0.4873], ["Ga", 0.0, 0.0, 0.4873], ["Ga", 0.1667, 0.3333, 0.4873], ["Ga", 0.3333, 0.6667, 0.4873], ["Ga", 0.3333, 0.1667, 0.4873], ["Ga", 0.5, 0.5, 0.4873], ["Ga", 0.6667, 0.8333, 0.4873], ["Ga", 0.5, 0.0, 0.4873], ["Ga", 0.6667, 0.3333, 0.4873], ["Ga", 0.8333, 0.6667, 0.4873], ["Ga", 0.8333, 0.1667, 0.4873], ["N", 0.1667, 0.6667, 0.4737], ["N", 0.3333, 1.0, 0.4737], ["N", 0.1667, 0.1667, 0.4737], ["N", 0.3333, 0.5, 0.4737], ["N", 0.5, 0.8333, 0.4737], ["N", 0.5, 0.3333, 0.4737], ["N", 0.6667, 0.6667, 0.4737], ["N", 0.8333, 1.0, 0.4737], ["N", 0.6667, 0.1667, 0.4737], ["N", 0.8333, 0.5, 0.4737], ["N", 0.0, 0.8333, 0.4737], ["N", 1.0, 0.3333, 0.4737], ["Ga", 0.1667, 0.6667, 0.432], ["Ga", 0.3333, 1.0, 0.432], ["Ga", 0.1667, 0.1667, 0.432], ["Ga", 0.3333, 0.5, 0.432], ["Ga", 0.5, 0.8333, 0.432], ["Ga", 0.5, 0.3333, 0.432], ["Ga", 0.6667, 0.6667, 0.432], ["Ga", 0.8333, 1.0, 0.432], ["Ga", 0.6667, 0.1667, 0.432], ["Ga", 0.8333, 0.5, 0.432], ["Ga", 0.0, 0.8333, 0.432], ["Ga", 1.0, 0.3333, 0.432], ["N", 0.0, 0.5, 0.4183], ["N", 0.1667, 0.8333, 0.4183], ["N", 0.0, 0.0, 0.4183], ["N", 0.1667, 0.3333, 0.4183], ["N", 0.3333, 0.6667, 0.4183], ["N", 0.3333, 0.1667, 0.4183], ["N", 0.5, 0.5, 0.4183], ["N", 0.6667, 0.8333, 0.4183], ["N", 0.5, 0.0, 0.4183], ["N", 0.6667, 0.3333, 0.4183], ["N", 0.8333, 0.6667, 0.4183], ["N", 0.8333, 0.1667, 0.4183], ["Ga", 0.0, 0.5, 0.3766], ["Ga", 0.1667, 0.8333, 0.3766], ["Ga", 0.0, 0.0, 0.3766], ["Ga", 0.1667, 0.3333, 0.3766], ["Ga", 0.3333, 0.6667, 0.3766], ["Ga", 0.3333, 0.1667, 0.3766], ["Ga", 0.5, 0.5, 0.3766], ["Ga", 0.6667, 0.8333, 0.3766], ["Ga", 0.5, 0.0, 0.3766], ["Ga", 0.6667, 0.3333, 0.3766], ["Ga", 0.8333, 0.6667, 0.3766], ["Ga", 0.8333, 0.1667, 0.3766], ["N", 0.1667, 0.6667, 0.363], ["N", 0.3333, 1.0, 0.363], ["N", 0.1667, 0.1667, 0.363], ["N", 0.3333, 0.5, 0.363], ["N", 0.5, 0.8333, 0.363], ["N", 0.5, 0.3333, 0.363], ["N", 0.6667, 0.6667, 0.363], ["N", 0.8333, 1.0, 0.363], ["N", 0.6667, 0.1667, 0.363], ["N", 0.8333, 0.5, 0.363], ["N", 0.0, 0.8333, 0.363], ["N", 1.0, 0.3333, 0.363], ["H", 0.3333, 1.0, 0.3412], ["H", 0.1667, 0.1667, 0.3412], ["H", 0.3333, 0.5, 0.3412], ["H", 0.5, 0.8333, 0.3412], ["H", 0.6667, 0.6667, 0.3412], ["H", 0.6667, 0.1667, 0.3412], ["H", 0.8333, 0.5, 0.3412], ["H", 0.0, 0.8333, 0.3412], ["H", 1.0, 0.3333, 0.3412], ["Ga", 0.0002, 0.5007, 0.9996], ["Ga", 0.1678, 0.8357, 0.9998], ["Ga", 0.9966, 0.9986, 0.0008], ["Ga", 0.1666, 0.3347, 0.0016], ["Ga", 0.3357, 0.6677, 0.9994], ["Ga", 0.3256, 0.1647, 0.9959], ["Ga", 0.5024, 0.5021, 0.0012], ["Ga", 0.6635, 0.8335, 0.0022], ["Ga", 0.4994, 0.9998, 0.9988], ["Ga", 0.6674, 0.336, 0.0006], ["Ga", 0.8355, 0.6649, 0.0023], ["Ga", 0.8321, 0.1685, 0.9992], ["N", 0.1678, 0.6669, 0.0132], ["N", 0.3351, 0.0042, 0.0122], ["N", 0.1637, 0.1659, 0.0135], ["N", 0.3341, 0.5018, 0.0143], ["N", 0.4977, 0.8348, 0.014], ["N", 0.4958, 0.3297, 0.0124], ["N", 0.6694, 0.6687, 0.0146], ["N", 0.8312, 0.0025, 0.0138], ["N", 0.6651, 0.1667, 0.0132], ["N", 0.8349, 0.499, 0.0146], ["N", 0.0014, 0.834, 0.0142], ["N", 0.9984, 0.3339, 0.0136], ["Ga", 0.1669, 0.6666, 0.0548], ["Ga", 0.3341, 0.0014, 0.0543], ["Ga", 0.167, 0.1665, 0.055], ["Ga", 0.3334, 0.5008, 0.0555], ["Ga", 0.499, 0.8337, 0.0554], ["Ga", 0.4985, 0.3317, 0.0545], ["Ga", 0.667, 0.6668, 0.0559], ["Ga", 0.8335, 0.0011, 0.0553], ["Ga", 0.6663, 0.1662, 0.0549], ["Ga", 0.8339, 0.4996, 0.0558], ["Ga", 0.0008, 0.8337, 0.0556], ["Ga", 0.9995, 0.3334, 0.0552], ["N", 0.0, 0.5, 0.069], ["N", 0.1667, 0.8333, 0.069], ["N", 0.0, 0.0, 0.069], ["N", 0.1667, 0.3333, 0.069], ["N", 0.3333, 0.6667, 0.069], ["N", 0.3333, 0.1667, 0.069], ["N", 0.5, 0.5, 0.069], ["N", 0.6667, 0.8333, 0.069], ["N", 0.5, 0.0, 0.069], ["N", 0.6667, 0.3333, 0.069], ["N", 0.8333, 0.6667, 0.069], ["N", 0.8333, 0.1667, 0.069], ["Ga", 0.0, 0.5, 0.1107], ["Ga", 0.1667, 0.8333, 0.1107], ["Ga", 0.0, 0.0, 0.1107], ["Ga", 0.1667, 0.3333, 0.1107], ["Ga", 0.3333, 0.6667, 0.1107], ["Ga", 0.3333, 0.1667, 0.1107], ["Ga", 0.5, 0.5, 0.1107], ["Ga", 0.6667, 0.8333, 0.1107], ["Ga", 0.5, 0.0, 0.1107], ["Ga", 0.6667, 0.3333, 0.1107], ["Ga", 0.8333, 0.6667, 0.1107], ["Ga", 0.8333, 0.1667, 0.1107], ["N", 0.1667, 0.6667, 0.1244], ["N", 0.3333, 1.0, 0.1244], ["N", 0.1667, 0.1667, 0.1244], ["N", 0.3333, 0.5, 0.1244], ["N", 0.5, 0.8333, 0.1244], ["N", 0.5, 0.3333, 0.1244], ["N", 0.6667, 0.6667, 0.1244], ["N", 0.8333, 1.0, 0.1244], ["N", 0.6667, 0.1667, 0.1244], ["N", 0.8333, 0.5, 0.1244], ["N", 0.0, 0.8333, 0.1244], ["N", 1.0, 0.3333, 0.1244], ["Ga", 0.1667, 0.6667, 0.1661], ["Ga", 0.3333, 1.0, 0.1661], ["Ga", 0.1667, 0.1667, 0.1661], ["Ga", 0.3333, 0.5, 0.1661], ["Ga", 0.5, 0.8333, 0.1661], ["Ga", 0.5, 0.3333, 0.1661], ["Ga", 0.6667, 0.6667, 0.1661], ["Ga", 0.8333, 1.0, 0.1661], ["Ga", 0.6667, 0.1667, 0.1661], ["Ga", 0.8333, 0.5, 0.1661], ["Ga", 0.0, 0.8333, 0.1661], ["Ga", 1.0, 0.3333, 0.1661], ["N", 0.0, 0.5, 0.1797], ["N", 0.1667, 0.8333, 0.1797], ["N", 0.0, 0.0, 0.1797], ["N", 0.1667, 0.3333, 0.1797], ["N", 0.3333, 0.6667, 0.1797], ["N", 0.3333, 0.1667, 0.1797], ["N", 0.5, 0.5, 0.1797], ["N", 0.6667, 0.8333, 0.1797], ["N", 0.5, 0.0, 0.1797], ["N", 0.6667, 0.3333, 0.1797], ["N", 0.8333, 0.6667, 0.1797], ["N", 0.8333, 0.1667, 0.1797], ["Ga", 0.0, 0.5, 0.2214], ["Ga", 0.1667, 0.8333, 0.2214], ["Ga", 0.0, 0.0, 0.2214], ["Ga", 0.1667, 0.3333, 0.2214], ["Ga", 0.3333, 0.6667, 0.2214], ["Ga", 0.3333, 0.1667, 0.2214], ["Ga", 0.5, 0.5, 0.2214], ["Ga", 0.6667, 0.8333, 0.2214], ["Ga", 0.5, 0.0, 0.2214], ["Ga", 0.6667, 0.3333, 0.2214], ["Ga", 0.8333, 0.6667, 0.2214], ["Ga", 0.8333, 0.1667, 0.2214], ["N", 0.1667, 0.6667, 0.2351], ["N", 0.3333, 1.0, 0.2351], ["N", 0.1667, 0.1667, 0.2351], ["N", 0.3333, 0.5, 0.2351], ["N", 0.5, 0.8333, 0.2351], ["N", 0.5, 0.3333, 0.2351], ["N", 0.6667, 0.6667, 0.2351], ["N", 0.8333, 1.0, 0.2351], ["N", 0.6667, 0.1667, 0.2351], ["N", 0.8333, 0.5, 0.2351], ["N", 0.0, 0.8333, 0.2351], ["N", 1.0, 0.3333, 0.2351], ["H", 0.3333, 1.0, 0.2568], ["H", 0.1667, 0.1667, 0.2568], ["H", 0.3333, 0.5, 0.2568], ["H", 0.5, 0.8333, 0.2568], ["H", 0.6667, 0.6667, 0.2568], ["H", 0.6667, 0.1667, 0.2568], ["H", 0.8333, 0.5, 0.2568], ["H", 0.0, 0.8333, 0.2568], ["H", 1.0, 0.3333, 0.2568], ["O", 0.909, 0.3901, 0.8277], ["Zr", 0.07, 0.3626, 0.7231], ["O", 0.8015, 0.7729, 0.6944], ["O", 0.8526, 0.3456, 0.9144], ["O", 0.7248, 0.6086, 0.9111], ["Zr", 0.17, 0.6865, 0.9368], ["O", 0.9676, 0.8673, 0.9138], ["Zr", 0.3021, 0.6354, 0.878], ["O", 0.0326, 0.2012, 0.7468], ["O", 0.9664, 0.968, 0.9622], ["Zr", 0.8463, 0.3462, 0.6592], ["O", 0.3922, 0.3772, 0.9066], ["O", 0.691, 0.3492, 0.9614], ["O", 0.6421, 0.8007, 0.6385], ["Zr", 0.6875, 0.6455, 0.7669], ["Zr", 0.9767, 0.8616, 0.7149], ["Zr", 0.5642, 0.9035, 0.7718], ["O", 0.1684, 0.353, 0.9622], ["O", 0.202, 0.5429, 0.6923], ["Zr", 0.7938, 0.4783, 0.7183], ["O", 0.5001, 0.5136, 0.9628], ["O", 0.2141, 0.4423, 0.8087], ["O", 0.888, 0.3663, 0.7348], ["Zr", 0.5319, 0.8445, 0.9307], ["O", 0.7479, 0.0537, 0.7572], ["O", 0.3392, 0.164, 0.6373], ["Tm", 0.4243, 0.1974, 0.8777], ["Zr", 0.3262, 0.95, 0.7208], ["Zr", 0.8069, 0.8007, 0.9416], ["O", 0.8877, 0.2056, 0.8686], ["Zr", 0.5212, 0.8594, 0.6623], ["O", 0.1689, 0.8386, 0.6365], ["O", 0.369, 0.8112, 0.7498], ["O", 0.3412, 0.792, 0.9096], ["Tm", 0.1349, 0.669, 0.6668], ["O", 0.1911, 0.2353, 0.8417], ["O", 0.6512, 0.446, 0.7539], ["O", 0.8302, 0.6755, 0.7946], ["O", 0.319, 0.6572, 0.6396], ["O", 0.6804, 0.3258, 0.6362], ["O", 0.6431, 0.0335, 0.908], ["O", 0.2339, 0.5222, 0.746], ["O", 0.9313, 0.524, 0.6855], ["O", 0.6373, 0.482, 0.6902], ["O", 0.8061, 0.6547, 0.6369], ["O", 0.6896, 0.2792, 0.6911], ["Zr", 0.66, 0.1822, 0.9357], ["Zr", 0.0345, 0.3104, 0.8351], ["Tm", 0.5415, 0.2351, 0.7746], ["O", 0.5249, 0.0024, 0.9588], ["O", 0.645, 0.9665, 0.6926], ["O", 0.3922, 0.2684, 0.7926], ["Zr", 0.1214, 0.0213, 0.8436], ["O", 0.5289, 0.0474, 0.7961], ["Tm", 0.7267, 0.1437, 0.7181], ["O", 0.4812, 0.6474, 0.6848], ["O", 0.0583, 0.036, 0.6891], ["O", 0.5148, 0.0997, 0.7386], ["O", 0.0459, 0.8066, 0.8504], ["O", 0.0059, 0.4986, 0.6357], ["O", 0.5077, 0.9923, 0.6372], ["O", 0.3552, 0.8142, 0.6932], ["Zr", 0.5456, 0.5359, 0.8834], ["Zr", 0.0271, 0.1742, 0.663], ["O", 0.109, 0.6908, 0.7956], ["O", 0.1749, 0.83, 0.9611], ["Zr", 0.7814, 0.0019, 0.8777], ["O", 0.1268, 0.8366, 0.6919], ["O", 0.924, 0.9537, 0.8629], ["O", 0.4807, 0.4791, 0.641], ["O", 0.7027, 0.6956, 0.8576], ["Tm", 0.5193, 0.2832, 0.6675], ["O", 0.8894, 0.8702, 0.7534], ["Zr", 0.1261, 0.0632, 0.9281], ["O", 0.7143, 0.8551, 0.9099], ["Zr", 0.3086, 0.4842, 0.6622], ["O", 0.615, 0.9081, 0.8511], ["O", 0.712, 0.8587, 0.7931], ["O", 0.0024, 0.6482, 0.9127], ["Zr", 0.3664, 0.3858, 0.8196], ["O", 0.0045, 0.5071, 0.9594], ["O", 0.3159, 0.0402, 0.8402], ["Tm", 0.2556, 0.6257, 0.7861], ["O", 0.1222, 0.4952, 0.8617], ["O", 0.4484, 0.7797, 0.8059], ["O", 0.5729, 0.1421, 0.8567], ["O", 0.5376, 0.5709, 0.799], ["O", 0.8684, 0.1877, 0.6374], ["Zr", 0.4513, 0.9654, 0.8355], ["O", 0.8306, 0.6501, 0.9628], ["Zr", 0.8897, 0.7411, 0.8779], ["Zr", 0.6738, 0.65, 0.6648], ["O", 0.2784, 0.1492, 0.9577], ["O", 0.21, 0.0696, 0.8897], ["O", 0.6087, 0.287, 0.9058], ["O", 0.3571, 0.0926, 0.6898], ["O", 0.9231, 0.2448, 0.6897], ["O", 0.2909, 0.7672, 0.8505], ["O", 0.8489, 0.5433, 0.866], ["O", 0.4643, 0.6428, 0.9083], ["Zr", 0.917, 0.0481, 0.7758], ["O", 0.0382, 0.0283, 0.6361], ["O", 0.6552, 0.8271, 0.9627], ["O", 0.9301, 0.1431, 0.811], ["O", 0.1938, 0.3148, 0.6885], ["O", 0.348, 0.6751, 0.9594], ["O", 0.5493, 0.7202, 0.7474], ["Zr", 0.0082, 0.3214, 0.9333], ["O", 0.4959, 0.3842, 0.8529], ["O", 0.0292, 0.1692, 0.9168], ["O", 0.9105, 0.6654, 0.7377], ["O", 0.1815, 0.5034, 0.9164], ["O", 0.1642, 0.9187, 0.7455], ["O", 0.0531, 0.9726, 0.8008], ["Tm", 0.7736, 0.3199, 0.8678], ["Zr", 0.3482, 0.4766, 0.9379], ["Zr", 0.3833, 0.6745, 0.7206], ["O", 0.4279, 0.5838, 0.8529], ["Zr", 0.6011, 0.7415, 0.8269], ["O", 0.8356, 0.1925, 0.9596], ["Zr", 0.1883, 0.9996, 0.6608], ["Zr", 0.8202, 0.5082, 0.9315], ["O", 0.1639, 0.3325, 0.6353], ["Zr", 0.0221, 0.8007, 0.7789], ["Tm", 0.0382, 0.6118, 0.8398]]}, "definitions": "The barrier for holes is the channel's valence edge less the insulator's, and that for electrons is the insulator's conduction edge less the channel's. By our own rule, the glass's valence edge passes over one filled level for every 20 anions, which in oxides usually puts it 0.2 to 0.7 eV under the highest, and with nitrogen can put it further. Its conduction edge passes over up to as many empty levels that are spread over fewer than ten atoms.", "run_times": ["r²SCAN and HSE06 on the channel's crystal in our DFT code (4 atoms): 11 s on 16 vCPUs (Intel Xeon).", "melt, quench and vibrations of the glass with PET-MAD, 6 runs (87 atoms): 1,314 to 1,833 s each on 4 vCPUs (AMD EPYC).", "r²SCAN relaxation of the glass in our DFT code, 6 runs (87 atoms): 133 to 498 s each on 16 vCPUs (AMD EPYC, Intel Xeon).", "levels of the glass in our DFT code, once with HSE06 and twice with dielectric-dependent PBE0, 6 runs (87 atoms): 138 to 390 s each on 16 vCPUs (AMD EPYC, Intel Xeon).", "melt and quench of the insulator on the channel with PET-MAD, 10 runs (293 atoms): 1,322 to 3,260 s each on 16 vCPUs (AMD EPYC).", "r²SCAN relaxation of the stack in our DFT code, 10 runs (383 atoms): 284 to 742 s each on 16 vCPUs (AMD EPYC, Intel Xeon)."]}